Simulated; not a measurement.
{"step": "CH2CO* → CH2C* + O*", "face": "Ru(10-15)", "about": "Part of a network of reactions for the thermal atomic layer deposition of Ru on itself. The slab was cut from the crystal at rev-vdW-DF2's lattice (a = 2.711, c = 4.276 Å), and is 7.2 Å thick, with its lowest 50% of atoms held. It has narrow (0001) terraces, between steps of both close-packed sorts. In rev-vdW-DF2's tests of this slab with Cl, CO and an adatom, a finer k-mesh than the energies' moved an energy of adsorption by up to 0.01 eV (0.6%), a wider cell (where the site was the same) by 0.01 eV (0.6%), and more held layers by 0.13 eV (7.0%), where the percentages are of those energies' mean size.", "method": "Plane-wave PAW DFT in our DFT code. rev-vdW-DF2 made the structures and vibrations, from starts that learned potentials proposed, and r²SCAN+rVV10, optB88-vdW and RPBE are single points on those structures. optB88-vdW is close kin to rev-vdW-DF2, so their agreement shows little, and RPBE has no dispersion, so it binds large fragments too weakly. A star marks what is adsorbed. Each fragment is alone in its cell on a clean face, where a film that grows is crowded and rough. Energies are electronic, with no zero-point energy unless they say so. The slab is Ru80, with its lowest 40 atoms held, in a cell of 1.35 nm² by 22.5 Å, with a dipole correction. Its k-mesh is 2×2 shifted for structures and 3×3 for energies, which are extrapolated from a Gaussian smearing of 0.2 eV. Each energy had a search for lower electronic states. rev-vdW-DF2's also tested for a magnet, and the other methods have spin only where it found one. Wavenumbers are with the slab held still, so by the reduced mass the stretch of a bond to one of its atoms is too low, by up to about half where that atom is much the lighter. Reactants and products are each at their lowest found, and apart, from runs that aren't among those timed here. Free molecules and solids were relaxed in rev-vdW-DF2 too, in cells and meshes of their own, and each method has one cutoff for them and the slab. Atoms count as bonded within 1.22 times the sum of their covalent radii plus 0.1 Å, and hollows of different stacking aren't told apart.", "search": "The learned potential PET-MAD began 18 scans and 40 guesses with the bonds half made, and refined the lowest, which it also tried at 24 other places. Another learned potential climbed from 32 copies of the lowest tops. DFT tried 1 of the lowest paths, and a lower one may exist. Moves between sites and conformers are taken to be faster than the step. One calculator jumped between all these structures, which is the likely cause of any warning on its trajectory's energy.", "known_errors": ["Against 15 barriers of small molecules on Ru, Rh, Ir and NiAl, derived from measurements (three are those of functionals that match molecular beams, one of them RPBE), the mean absolute error was 0.41 eV (46% of the mean size) in rev-vdW-DF2, 0.50 (55%) in r²SCAN+rVV10, 0.35 (39%) in optB88-vdW and 0.16 (18%) in RPBE. On average rev-vdW-DF2 put the 7 from the gas 0.56 eV (77%) too low, the 5 splittings on the surface 0.29 eV (31%) too low and the 3 recombinations 0.28 eV (22%) too high. In rev-vdW-DF2, 29 differences between them of over 0.2 eV (0.87 on average) were 58% off, and 86% had the right sign. So rev-vdW-DF2 missed our pass mark (0.2 eV and 25%, with differences under 50% off and 85% right in sign). RPBE met it. Trends between faces are barely tested. No measured case had a halogen, a precursor or a large ligand, or was on Mo or a silicide.", "A random 162 steps were searched again on PET-MAD alone, about three times as hard and from another seed. In rev-vdW-DF2 its top was over 0.1 eV lower (about 14% of a typical barrier) in 24, and that much higher in 11. Only 10 of the lower ones were converged saddles that lead to the products, and those were at most 0.5 eV lower.", "As a test of the program alone, VASP made r²SCAN+rVV10 single points on the same structures for 1099 steps of smaller fragments without spin. Its barriers differed from our DFT code's by a mean 0.004 eV (0.6% of their mean size), and by at most 0.03."], "outcome": "The top is a saddle that was converged on DFT's forces, with a negative curvature along its mode. DFT relaxations from its two sides gave the structures before and after it. Those could stop at 0.05 eV/Å, so either may be a shelf and no true minimum.", "top_above_the_reactants_eV": {"rev-vdW-DF2": 0.4, "r²SCAN+rVV10": 0.47, "optB88-vdW": 0.43, "RPBE": 0.45, "range": "0.07 eV, 16% of their mean size (0.07 eV without RPBE)"}, "top_above_the_free_molecule_eV": {"rev-vdW-DF2": -1.98, "r²SCAN+rVV10": -2.23, "optB88-vdW": -1.85, "RPBE": -0.82, "range": "1.41 eV, 82% of their mean size (0.38 eV without RPBE)", "signs": "agree"}, "reaction_energy_eV": {"rev-vdW-DF2": -1.12, "r²SCAN+rVV10": -1.17, "optB88-vdW": -1.06, "RPBE": -1.12, "range": "0.11 eV, 10% of their mean size (0.11 eV without RPBE)", "signs": "agree"}, "rates": {"about": "By transition-state theory, at kT/h over the highest in free energy of the top and the two sides, with no tunnelling, diffusion or count of equivalent paths. Where two fragments meet, a constant is per site, and is to be multiplied by both coverages. The adsorbate's atoms vibrate harmonically on a rigid slab, with imaginary modes and those under 50 cm⁻¹ raised to that, which understates the entropy of what is loosely bound.", "°C": [200, 300, 400], "forward": {"rev-vdW-DF2_zero_point_change_to_the_top_eV": -0.06, "rev-vdW-DF2_prefactor_over_the_top_at_300_°C_per_s": "8.3e+12", "log10_rate_constant_per_s": {"rev-vdW-DF2": [9.3, 9.9, 10.4], "r²SCAN+rVV10": [8.5, 9.3, 9.9], "optB88-vdW": [8.9, 9.7, 10.2], "RPBE": [8.8, 9.5, 10.1], "range": [0.8, 0.6, 0.5], "range_without_RPBE": [0.8, 0.6, 0.5]}}, "backward": {"rev-vdW-DF2_zero_point_change_to_the_top_eV": 0.04, "rev-vdW-DF2_prefactor_over_the_top_at_300_°C_per_s": "5.6e+12", "log10_rate_constant_per_s": {"rev-vdW-DF2": [-3.8, -0.9, 1.1], "r²SCAN+rVV10": [-5.1, -2.0, 0.2], "optB88-vdW": [-3.5, -0.7, 1.3], "RPBE": [-4.4, -1.4, 0.7], "range": [1.6, 1.3, 1.1], "range_without_RPBE": [1.6, 1.3, 1.1]}}, "from_the_gas": {"about": "Of an ideal gas that is trapped at every collision, and then either leaves or takes this step, on 15 sites a nm².", "collisions_per_site_and_s_at_10_Pa": [12000.0, 11000.0, 10000.0], "log10_chance_per_collision": {"rev-vdW-DF2": [0.0, 0.0, 0.0], "r²SCAN+rVV10": [0.0, 0.0, 0.0], "optB88-vdW": [0.0, 0.0, 0.0], "RPBE": [0.0, 0.0, 0.0], "range": [0.0, 0.0, 0.0], "range_without_RPBE": [0.0, 0.0, 0.0]}}}, "in_rev-vdW-DF2": {"apart": {"CH2CO*": "C to 1 Ru; C to 2 Ru; O to 2 Ru", "CH2C*": "C to 3 Ru; C to 2 Ru", "O*": "O to 2 Ru"}, "along_the_path": {"before": {"eV_against_the_top_on_the_structures_mesh": -0.26, "parting_C4–O5_Å": 1.4, "bonded": "C to 1 Ru; C to 3 Ru; O to 2 Ru"}, "top": {"eV_against_the_top_on_the_structures_mesh": 0.0, "parting_C4–O5_Å": 1.76, "bonded": "C to 1 Ru; C to 3 Ru; O to 2 Ru"}, "after": {"eV_against_the_top_on_the_structures_mesh": -0.81, "parting_C4–O5_Å": 2.97, "bonded": "C to 1 Ru; C to 3 Ru; O to 2 Ru"}}, "at_the_top": {"bonds_to_the_slab_Å": {"C1–Ru(s)": [2.16], "C4–Ru(s)": [2.06, 2.06, 2.29], "O5–Ru(s)": [1.99, 1.99]}, "own_bonds_Å": {"C1–H2": 1.1, "C1–H3": 1.1, "C1–C4": 1.44, "C4–O5": 1.76}, "bader_charge_e": -1.09, "bader_charges_e": {"C1": -0.13, "H2": 0.03, "H3": 0.03, "C4": -0.21, "O5": -0.81}, "work_function_eV": {"clean": 4.87, "with_it": 4.85}, "d_band_centre_of_the_bonded_atoms_when_clean_eV": -1.45, "largest_move_of_a_slab_atom_Å": 0.09, "wavenumbers_cm-1": "494i 165 250 346 385 391 446 537 638 899 970 1152 1382 2954 3022", "structure_Å": "C1 0.00 0.00 1.13; H2 -0.02 -0.92 1.73; H3 -0.22 0.90 1.73; C4 1.04 0.11 0.14; O5 2.57 0.28 0.97; Ru(s) -1.07 -0.12 -0.74; Ru(s) 1.36 -1.23 -1.40; Ru(s) 1.06 1.49 -1.40; Ru(s) 3.64 -1.01 -0.09; Ru(s) 3.34 1.77 -0.09"}}, "notes": ["No barrier was sought between the gas and its adsorbed state."], "run_times": ["a search for a fragment's poses with the learned potential PET-MAD (85 atoms): 430 s on 16 vCPUs (Intel Xeon).", "a search for a step's saddles with the learned potential PET-MAD (85 atoms): 278 s on 16 vCPUs (AMD EPYC).", "rev-vdW-DF2 search for a saddle and its ends in our DFT code, with the learned potential PET-MAD choosing the steps (85 atoms): 560 s on 16 vCPUs (Intel Xeon).", "rev-vdW-DF2 relaxation of a slab in our DFT code (80 atoms): 45 s on 16 vCPUs (AMD EPYC).", "rev-vdW-DF2 single point on a slab in our DFT code, with a search for lower electronic states, 3 runs (80 to 85 atoms): 29 to 575 s each on 16 vCPUs (AMD EPYC, Intel Xeon).", "r²SCAN+rVV10 single point on a slab in our DFT code, with a search for lower electronic states, 2 runs (80 to 85 atoms): 156 to 231 s each on 16 vCPUs (AMD EPYC).", "optB88-vdW single point on a slab in our DFT code, with a search for lower electronic states, 2 runs (80 to 85 atoms): 54 to 258 s each on 16 vCPUs (AMD EPYC, Intel Xeon).", "RPBE single point on a slab in our DFT code, with a search for lower electronic states, 2 runs (80 to 85 atoms): 37 to 62 s each on 16 vCPUs (AMD EPYC, Intel Xeon).", "searches for saddles and their ends with a learned potential, and not DFT (85 atoms): 13 s on one shared H100.", "rev-vdW-DF2 force constants of an adsorbate by finite differences in our DFT code (85 atoms): 1,191 s on 16 vCPUs (AMD EPYC)."]}